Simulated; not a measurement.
{"formula": "SbAsP2", "space_group": "Cm", "property": "refractive index and optical absorption", "method": {"name": "r²SCAN+rVV10 by independent particles, moved to HSE06's gap, without excitons, local fields, phonons or spin–orbit coupling", "program": "dft", "known_error": "In our tests on 54 crystals with direct gaps over 1.2 eV, it missed the refractive index measured below the gap by 3% on average, while Abbe numbers were about a quarter too high, and absorption near the edge was often only half the measured."}, "notes": ["Local fields would lower the index and the absorption most for light polarised perpendicular to its layers. In our tests on four layered semiconductors, that index less the one within the layers was 0.2 to 0.6 too high, so a large birefringence may be half the real one, and a small one many times too small or of the wrong sign. If p, d or f levels of Sb form a band edge, spin–orbit coupling mixes them, which can shrink the spread between polarisations.", "Coordinates of k are in the reciprocal axes of the conventional cell."], "caution": "The crystal's structure or ground state is in some doubt; see the notes after the results.", "values": {"refractive_index_at_long_wavelengths": 4.41, "electronic_permittivity": 19.5, "refractive_index_at_589_nm": 4.79, "refractive_index_at_589_nm_by_polarisation": {"at 4° from a": 4.28, "nearly perpendicular to the ab plane": 4.91, "along b": 5.15}, "birefringence_at_long_wavelengths": 0.16, "birefringence_at_589_nm": 0.868, "abbe_number": null, "onset_of_direct_absorption_at_1_per_μm_eV": 0.49, "onset_above_band_gap_eV": 0.08, "onset_of_direct_absorption_at_10_per_μm_eV": 1.27, "direct_absorption_at_589_nm_per_μm": 26, "efficiency_of_an_ideal_solar_cell_0.5_μm_thick_by_direct_absorption_percent": 10.3}, "structure": {"cell": {"a": 11.224, "b": 3.666, "c": 4.533, "beta": 91.51}, "sites": [["Sb", "2a", 0, 0, 0], ["As", "2a", 0.2317, 0, 0.1912], ["P", "2a", 0.5307, 0, 0.6198], ["P", "2a", 0.7229, 0, 0.5332]], "relaxed_in": "r²SCAN+rVV10", "starting_structure": "a calculated one from the Alexandria database"}, "ground_state": {"method": "r²SCAN+rVV10", "program": "dft", "energy_above_hull_meV_per_atom": 69, "magnetic_order": "none"}, "notes_on_the_results": {"notes": ["Every transition is moved up by 0.12 eV, which makes the least direct gap 0.49 eV, as in HSE06. The band gap in HSE06 is 0.41 eV, and without phonons nothing is absorbed between the two.", "The transition across r²SCAN+rVV10's least direct gap, at a point near k = (0.94, 0.03, 0.04), is allowed: its Kane energy 2|p|²/m is 1.30 eV, as a mean over polarisations.", "Some polarisation reaches 1 per μm at 0.49 eV, and at 0.87 eV all of them do, a spread of 0.38 eV. The first polarisation lies at 17° from a and the last along b, 90° apart.", "Up to 7 eV, the mean ε₂, smoothed by 0.1 eV, has peaks of 6.4 at 1.3 eV and 21 at 3.0 eV.", "Light of 589 nm lies above the direct gap, so the index there is the real part of a complex one, which we haven't tested and which can change fast with the wavelength. The mean index doesn't rise from 656 nm to 486, where it is 4.85 and 4.69, so it has no Abbe number.", "Sunlight (AM1.5G) offers 66.9 mA/cm² above the band gap of 0.41 eV, of which a film 500 nm thick on a mirror, with no reflection at its front, absorbs 66.4 by direct transitions. With only the radiative loss of a perfect absorber with that gap, a film's efficiency would be 10.3%.", "The onsets share the error of HSE06's gap. In our tests on 27 semiconductors to which it gave under 1 eV, HSE06 missed the measured gap by 0.2 eV on average.", "The remaining notes are on the crystal's structure and ground state.", "In r²SCAN+rVV10, a gap as narrow as this crystal's is often half the real one, or less."]}, "run_times": {"this_property": ["HSE06 single point with band energies, 4 runs (4 atoms, 162 k-points): from 18 s (bands at 5 k-points) to 25 s (bands at 13 k-points) on 16 vCPUs (AMD EPYC), summing to 84 s.", "r²SCAN+rVV10 single point with independent-particle optics, 2 runs (4 atoms, 384 k-points): 26 s (1 k-point for the optics, 6 empty bands) and 7.0 min (19 empty bands, k·p interpolation between the k-points) on 4 vCPUs (AMD EPYC).", "Together these used 52 vCPU-minutes."]}}